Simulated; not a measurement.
{"formula": "NaBaRh4P4", "space_group": "Cmmm", "property": "optical response and colour of a metal", "method": {"name": "r²SCAN", "program": "dft", "known_error": "In our tests on 21 metals, its reflectance near 633 nm missed the measured one by 4 percentage points in the median, but by 19 to 28 in copper, TiN and AuAl₂, and in an earlier test by 38 in VN."}, "notes": ["The spectrum is that of independent particles, without local fields or spin–orbit coupling. The free electrons' damping isn't calculated, but taken as 0.1 eV. The transitions between bands are smeared by 0.1 eV, and their lifetimes, which would smooth peaks and dips, are left out.", "A reflectance is a flat surface's at normal incidence, and the colour is that of its mirror reflection in daylight. They and ε are means over polarisations. The film is free-standing and has that mean ε, and the sunlight is AM1.5G. The sphere is far smaller than the wavelength, and a value for a range is a mean over photon energy. The dip is the lowest clear local minimum from 390 to 750 nm, and its place is only rough.", "The lowest plasmon is taken as the first energy at which ε₁ rises through zero with an ε₂ under 2, or under 5 if that zero is sharp. The strongest peak of energy loss can lie far higher. Over 8 eV ε₁ often grazes zero, so the plasmon can be many eV wide, and another zero could have counted. Its energy hasn't been tested against measurement."], "values": {"unscreened_plasma_energy_of_free_electrons_eV": 3.35, "least_unscreened_plasma_energy_over_polarisations_eV": 2.93, "polarisation_of_plasmon_and_onset": "along c", "lowest_plasmon_eV": 14.22, "interband_onset_eV": null, "reflectance_percent": {"450 nm": 40, "550 nm": 37, "633 nm": 37, "650 nm": 37}, "permittivity_at_633_nm": {"ε1": 4.1, "ε2": 9.2}, "dip_in_reflectance": {"wavelength_nm": 580, "reflectance_percent": 37}, "interband_ε2": {"0.5 eV": 26, "0.75 eV": 24, "1 eV": 21, "1.25 eV": 16, "1.5 eV": 12, "2 eV": 9.1, "3 eV": 10, "5 eV": 5.2}, "colour_CIELAB": {"L*": 68, "a*": -1, "b*": -2, "C*": 3}, "sunlight_absorbed_by_an_opaque_piece_percent": 54, "daylight_through_a_10_nm_film_percent": 39, "width_of_hyperbolic_range_eV": 0.0, "absorption_of_a_small_sphere_in_water_um2_per_um3": {"400 to 700 nm": 17, "700 to 1350 nm": 9.4}, "mean_interband_ε2_from_800_to_2500_nm": 20}, "structure": {"cell": {"a": 5.52, "b": 12.57, "c": 5.523}, "sites": [["Na", "2a", 0, 0, 0], ["Ba", "2c", 0.5, 0, 0.5], ["Rh", "8m", 0.25, 0.25, 0.2483], ["P", "4i", 0, 0.354, 0], ["P", "4j", 0, 0.1504, 0.5]], "relaxed_in": "r²SCAN", "starting_structure": "a calculated one, made by putting other elements into a structure from the Materials Project or the Crystallography Open Database and relaxing it with the learned potential PET-OMat"}, "ground_state": {"method": "r²SCAN", "program": "dft", "energy_above_hull_meV_per_atom": 0, "magnetic_order": "none"}, "notes_on_the_results": {"notes": ["The free electrons' plasma energy is 3.35 eV (3.4 along a, 2.9 along b and 3.7 along c). The plasmon is given for light polarised along c, where the crystal conducts best. That polarisation's ε₁ first rises through zero at 1.59 eV, but with an ε₂ of 11 that is too damped to count as a plasmon. The lowest zero that is sharp, or has little loss, is the plasmon at 14.22 eV.", "Up to 8 eV, the mean ε₂ of the transitions between bands has a local peak of 14 at 2.5 eV. For light polarised along c, the ε₂ of the transitions between bands is already over 1 at 0.3 eV, the lowest energy that is looked at, so no onset is given. A clear window, in which it stays under 1 just above the plasmon, is looked for only where the plasmon lies under 5 eV.", "At 633 nm, by axis, ε is 7.1 + 11i along a, −0.47 + 7.8i along b and 5.8 + 9.0i along c. Depending on the polarisation, it reflects 37% along a, 39% along b and 34% along c, a contrast of 5 points.", "The absorption of a small sphere of it in water has no strong, clear peak between 0.5 and 5 eV, but rises to 70 μm² per μm³ by 5 eV. The sphere's plasmon needs ε₁ near −3.5 and a small ε₂.", "From 3.84 eV to 6.22 eV, ε₁ is negative for one polarisation and positive for another, and that is the widest of several such stretches. But to count as hyperbolic it has to be larger in size than ε₂ in both, and no such range is 0.05 eV wide. Within that stretch it comes nearest at 4.36 eV, where ε is −4.6 + 7.6i along a, 5.5 + 2.5i along b and −4.5 + 8.2i along c."]}, "run_times": {"this_property": ["r²SCAN single point with independent-particle optics (10 atoms, 320 k-points, 80-point k-mesh for the optics, 137 bands, k·p interpolation between the k-points): 92 s on 4 vCPUs (Intel Xeon)."]}}